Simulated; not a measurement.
{"formula": "Si", "crystal": "Si", "space_group": "Fd-3m", "property": "how much a point defect lowers the lattice thermal conductivity", "of": {"defect": "Ir on Si's site", "site": "8a (0.125, 0.125, 0.125)", "charge": -1, "unpaired_electrons": 0, "guest's_distance_from_that_site_in_r²SCAN_Å": 0.21, "masses_amu": {"Ir": 192.2, "Si": 28.1}, "1e20_per_cm3_as_percent_of_the_atoms": 0.2}, "series": ["Defects on Si's site in Si, at a charge of −1, as scatterers of heat", "Ir on Si's site in Si, at each charge, as a scatterer of heat", "Ir on Si's site in different crystals, at a charge of −1, as a scatterer of heat"], "method": {"programs": "VASP 6.6.1 for the forces, phono3py 4.13 for three-phonon scattering and the Boltzmann equation, FourPhonon 1.3 for four-phonon scattering, and our own scripts for the sum over the three lowest branches, isotope scattering (by Tamura's formula), relaxations, force constants and T-matrix", "steps": ["The defect's spin and starting structure were taken from a separate search of ours in VASP, among several structures. By that search's energies in r²SCAN, set against HSE06's band edges, this is its stable charge for Fermi levels from 1.07 to 1.14 eV above the valence-band top, in a gap of 1.14 eV.", "It was relaxed in r²SCAN in supercells of 64 and 216 sites, and from r²SCAN's structure in HSE06 and in PBEsol in 64, each at that method's own lattice constants, in a uniform background charge. Since one k-point can distort a defect in the small supercell, r²SCAN relaxed it there with 4 symmetric ones, and the force that one alone then leaves was taken out of the other two methods' first relaxations. Its distances and stretching constants are given for the large supercell in r²SCAN, and for the small one in the other two.", "In each of those, force constants were calculated for the guest and its first neighbours, and for any far-moved or spin-bearing atoms and their neighbours, by moves of ±0.02 Å, with symmetry used for equivalent atoms. In r²SCAN's small supercell that was done for the nearest 17 atoms, out to about the second neighbours, and every method takes the outer ones' part from there. HSE06 and PBEsol take the change from the small supercell to the large one from r²SCAN. Further out, to about 11 Å, the change in the force constants comes from the defect's strain and the pure crystal's third-order constants.", "Each phonon's rate of scattering is the T-matrix's, which holds to all orders for one defect in an endless crystal (after Mingo and others, 2010). It's averaged over the defect's orientations, multiplied by the concentration, and added to the phonon's other rates. A rate that is given for a frequency is a weighted mean over the phonons within about 12% of it, each scaled to it as the fourth power (or within about 20% and as the square, for the pure crystal's). So near a sharp resonance it can be far from the rate at that very frequency. Mass and bonds interfere, so their separate parts don't add up to the whole. A resonance here is a frequency at which one scattering channel's phase shift rises through an odd multiple of π/2, where that channel scatters as strongly as it can. It may be sharp or very broad, and is counted only if the shift goes on by at least 0.1π before it falls back. The shifts are found with the crystal's spectrum smoothed over about 0.2% of its highest frequency, so a resonance that needs a sharper feature of that spectrum, such as a flat band's edge, isn't counted. In 200 tests on coarser grids of frequencies and wavevectors, 96% gave the same result within 3%. In the others the lowest resonance moved by up to 60%, or was found on only one grid.", "The pure crystal was relaxed in each method, at 0 K and with no thermal expansion. HSE06's was relaxed in r²SCAN with the hybrid's change in the forces and stress added, as found in a supercell of 64 atoms.", "Its harmonic force constants come from moving each atom by ±0.02 Å, in r²SCAN in a supercell of 216 atoms. HSE06's and PBEsol's are those, plus the method's own difference from r²SCAN in 64 atoms. Each supercell has one k-point, away from Γ, and a cutoff of 420 eV.", "Its third- and fourth-order constants were fitted to the forces in small, randomly shaken supercells, in r²SCAN and in PBEsol. HSE06 has no fit of its own. It takes r²SCAN's, with the third order multiplied by 1.02, the ratio of the two methods' cubic forces in one shaken supercell.", "The conductivity is the lattice's alone, with three-phonon, four-phonon and natural isotope scattering, and is a mean over directions unless one is named. Relaxation times were summed over a mesh of 29,791 wavevectors, except in the three lowest branches, which our own script summed over 6,000 distinct ones that crowd towards Γ. There the three- and four-phonon rates are interpolated, with the three-phonon ones near Γ calculated on meshes two and four times as fine. For longer waves than were calculated, both are taken to fall as the square of the frequency. What the full solution of the Boltzmann equation adds to the relaxation times' result was taken from a mesh of 9,261 wavevectors, and the tunnelling between branches was added."], "known_error": "This method missed our pass mark against measurements at 300 K. For 11 impurities that give few free carriers, r²SCAN's added thermal resistivity is typically off by a factor of 1.6, either way, where the mark was 1.5. The worst three are off by 2.5 to 3, and the conductivity itself typically by 22%. Of 21 pairs of their samples that differ clearly, 15 are in the right order. A twelfth impurity gave no result. It's much worse for dopants that give free carriers. For five in Si, 3C-SiC and GaN, the measured added resistivity is typically four times r²SCAN's, and can be far more, probably because the carriers' own scattering is left out. So these values aren't those of a crystal with that many free carriers. The change in the force constants is cut off beyond the nearest atoms, in every method alike. Against r²SCAN's own forces for a frozen sound wave, on ten dopants, that put the bonds' part of the scattering off by about 10% in the middle of the acoustic band, and by a typical factor of 1.5 (2.7 at worst) at the lowest frequencies tested, either way. Against published calculations of 12 defects, r²SCAN's added resistivity is within 40% for nine. For three shallow dopants it's about two to four times smaller than theirs, which we haven't explained."}, "results": {"r²SCAN": {"mean_conductivity_at_300_K_without_free_carriers_W_per_m_K": {"pure": 159, "1e17 per cm³": 154, "1e18 per cm³": 135, "1e19 per cm³": 90.7, "1e20 per cm³": 35.5, "1e21 per cm³": 8.28}, "defects_per_cm3_that_lower_it_by": {"a tenth": 5.1e+17, "half": 1.6e+19}, "with_1e20_defects_per_cm3": {"fall_at_300_K_percent": 78, "added_thermal_resistivity_at_300_K_m_K_per_kW": 22, "conductivity_at_300_K_with_part_of_the_scattering_W_per_m_K": {"the change of mass alone": 55.7, "the change of the bonds alone": 50.8}, "other_conductivities_W_per_m_K": {"at 200 K": {"pure": 285, "with_defects": 42.9}, "at 400 K": {"pure": 110, "with_defects": 30.8}, "at 600 K": {"pure": 67.1, "with_defects": 24.4}, "with boundaries that limit free paths to 20 nm, at 300 K": {"pure": 17.9, "with_defects": 11.8}, "with boundaries that limit free paths to 100 nm, at 300 K": {"pure": 46.2, "with_defects": 19.9}, "with boundaries that limit free paths to 1000 nm, at 300 K": {"pure": 95.0, "with_defects": 25.3}}, "below_which_half_of_the_heat_is_carried_by_relaxation_times_at_300_K": {"frequency_THz": {"pure": 3.1}, "free_path_nm": {"pure": 370}}, "mean_scattering_rates_of_phonons_at_300_K_per_ns": {"1 THz": {"by_the_defects": 12, "by_their_mass_alone": 1.2, "by_their_bonds_alone": 5.8, "in_the_pure_crystal": 0.95}, "1.5 THz": {"by_the_defects": 1100, "by_their_mass_alone": 11, "by_their_bonds_alone": 100, "in_the_pure_crystal": 2.5}, "2 THz": {"by_the_defects": 150, "by_their_mass_alone": 120, "by_their_bonds_alone": 720, "in_the_pure_crystal": 5.5}, "3 THz": {"by_the_defects": 280, "by_their_mass_alone": 160, "by_their_bonds_alone": 75, "in_the_pure_crystal": 14}, "4 THz": {"by_the_defects": 140, "by_their_mass_alone": 77, "by_their_bonds_alone": 90, "in_the_pure_crystal": 41}, "6 THz": {"by_the_defects": 120, "by_their_mass_alone": 74, "by_their_bonds_alone": 85, "in_the_pure_crystal": 53}}}, "lowest_resonance": {"frequency_THz": 1.5}, "the_guest's_neighbours": [{"to": "3 Si", "distance_Å": 2.29, "stretching_constant_eV_per_Å2": 11.5}, {"to": "1 Si", "distance_Å": 2.34, "stretching_constant_eV_per_Å2": 10.5}], "Si's_neighbours_in_the_pure_crystal": [{"to": "4 Si", "distance_Å": 2.36, "stretching_constant_eV_per_Å2": 7.8}], "principal_stiffnesses_against_moving_that_atom_alone_eV_per_Å2": {"Ir": [17.3, 17.3, 23.0], "Si in the pure crystal": [13.8, 13.8, 13.8]}}, "HSE06": {"no_result": "Its force constants in HSE06, in the small supercell, leave one distortion unstable, but relaxing along that gained under 1 meV. So either its well is too flat for these force constants to resolve, or the single k-point has softened it, and no harmonic scattering rates can be given."}, "PBEsol": {"no_result": "By the symmetry of its structure in PBEsol, some of the guest's principal stiffnesses should be equal, but they came out 30% apart. So the force constants that PBEsol takes from r²SCAN don't fit that structure, and no values are given."}}, "agreement": "Fewer than two methods gave a result, so there's nothing to compare.", "structure": {"host": {"cell_in_Å": {"r²SCAN": {"a": 5.44}, "HSE06": {"a": 5.432}, "PBEsol": {"a": 5.436}}, "sites_in_r²SCAN": [["Si", "8a", 0.125, 0.125, 0.125]], "origin_choice": 2, "starting_structure": "a measured one from the Crystallography Open Database"}, "the_guest's_place_in_r²SCAN_as_fractions_of_the_cell": [0.103, 0.147, 0.147], "nearby_atoms_in_r²SCAN_in_Å_from_the_guest_with_x_along_a_and_y_in_the_plane_of_a_and_b": [["Ir", 0.0, 0.0, 0.0], ["Si", 1.44, -1.44, 1.06], ["Si", 1.44, 1.06, -1.44], ["Si", -1.06, -1.44, -1.44], ["Si", -1.35, 1.35, 1.35], ["Si", 0.09, 2.64, 2.64], ["Si", -2.64, -0.09, 2.64], ["Si", -2.64, 2.64, -0.09], ["Si", -2.54, -2.79, -0.13], ["Si", 2.79, 2.54, -0.13], ["Si", 0.13, 2.54, -2.79], ["Si", -2.54, -0.13, -2.79], ["Si", 0.13, -2.79, 2.54], ["Si", 2.79, -0.13, 2.54], ["Si", 0.14, -2.86, -2.86], ["Si", 2.86, -0.14, -2.86], ["Si", 2.86, -2.86, -0.14]]}, "notes": {"on all the methods": ["These values are for this defect alone, spread at random, with no clusters or precipitates. The higher concentrations may be far more than the crystal can dissolve.", "A charged defect comes with free carriers or with other defects that balance its charge, and their own scattering is left out, as is any heat that carriers conduct. For a shallow dopant, the free carriers can scatter more than the dopant does.", "Spin–orbit coupling is left out.", "In r²SCAN, the added resistivity at 1e20 per cm³ changes by 2.5% without the finest mesh of wavevectors, by relaxation times, and by 1.8% if the second neighbours' own force constants come from the strain alone.", "The pure crystal's own force constants and scattering rates were calculated once beforehand, in 83 core-hours, which the runs below leave out.", "VASP prints its BRMIX warning once in a charged cell's first, rough run, since that starts from neutral atoms' density. That one is harmless."]}, "run_times": ["r²SCAN relaxation in VASP, 3 runs (64 to 216 atoms): 509 to 1,535 s each on 32 vCPUs (AMD EPYC, Intel Xeon).", "r²SCAN relaxation in VASP (64 atoms): 48 s on 16 vCPUs (Intel Xeon).", "r²SCAN force constants in VASP, 3 runs (64 atoms): 199 to 2,330 s each on 16 vCPUs (AMD EPYC, Intel Xeon).", "the change in the force constants, and the supercell's stability, 7 runs: 1 to 2 s each on 4 vCPUs (AMD EPYC, Intel Xeon).", "r²SCAN force constants in VASP, 3 runs (216 atoms): 993 to 1,424 s each on 32 vCPUs (Intel Xeon).", "the T-matrix, and the Boltzmann equation in phono3py, 2 runs: 405 to 515 s each on 16 vCPUs (AMD EPYC).", "the scattering's phase shifts, for any resonances, 2 runs: 75 to 103 s each on 16 vCPUs (AMD EPYC, Intel Xeon).", "HSE06 relaxation in VASP, 4 runs (64 atoms): 320 to 1,514 s each on 16 vCPUs (AMD EPYC, Intel Xeon).", "HSE06 force constants in VASP, 2 runs (64 atoms): 2,177 to 4,277 s each on 16 vCPUs (Intel Xeon).", "PBEsol relaxation in VASP, 6 runs (64 atoms): 31 to 293 s each on 16 vCPUs (AMD EPYC, Intel Xeon).", "PBEsol force constants in VASP, 3 runs (64 atoms): 138 to 551 s each on 16 vCPUs (Intel Xeon).", "PBEsol relaxation in VASP, 2 runs (64 atoms): 124 to 405 s each on 32 vCPUs (Intel Xeon)."]}